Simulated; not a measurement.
{"formula": "Zr", "space_group": "P6_3/mmc", "property": "shifts of the vibrations at Γ with pressure", "method": {"name": "harmonic modes at Γ, from force constants by perturbation theory in r²SCAN, in cells with 2% less and more volume, with the shape and atoms relaxed", "program": "The DFT code, with our own scripts for the modes and their slopes", "known_error": "In our only test on a metal, Sb, the slope was nearly twice the measured one, while in 14 insulators without moments, half of 62 measured slopes, all under 10 cm⁻¹ per GPa, were met within 0.4."}, "notes": ["A Grüneisen parameter is −d ln ν/d ln V, and a slope is that times the frequency over the bulk modulus, both at zero pressure and 0 K.", "In our tests, two codes' Grüneisen parameters differed by up to 0.15 for lines above 170 cm⁻¹, and mostly by up to 0.4 for those from 90 to 150, and none under 90 was compared. For a line near 90 cm⁻¹ that pressure softens fast, they were −5.9 and −4.4.", "The k-points can move a metal's low modes far: in our tests a denser mesh raised one by half in one metal, and made a large imaginary one real in another."], "values": {"highest_mode_slope_cm-1_per_GPa": 4.8, "highest_mode_gruneisen_parameter": 3.3, "least_gruneisen_parameter_of_modes_from_50_cm-1": -0.9, "modes": [{"frequency_cm-1": 90, "symmetry": "E2g", "allowed_in": "Raman", "gruneisen_parameter": -0.9, "slope_cm-1_per_GPa": -0.8}, {"frequency_cm-1": 142, "symmetry": "B1g", "allowed_in": "neither Raman nor infrared", "gruneisen_parameter": 3.3, "slope_cm-1_per_GPa": 4.8}], "bulk_modulus_GPa": 96, "percent_change_of_axes_for_1_percent_of_volume": {"a": 0.35, "c": 0.3}}, "measured": ["Measured: bulk modulus 93.55 GPa (alpha (hcp), hydrostatic synchrotron XRD in diamond anvil cell).", "Measured: bulk modulus 89.8 GPa.", "Measured: bulk modulus 89.8 GPa (hcp, polycrystal, 298 K)."], "structure": {"cell": {"a": 3.246, "c": 5.153}, "sites": [["Zr", "2c", "1/3", "2/3", 0.25]], "relaxed_in": "r²SCAN", "starting_structure": "a measured one from the Crystallography Open Database"}, "ground_state": {"method": "r²SCAN", "program": "dft", "energy_above_hull_meV_per_atom": 12, "magnetic_order": "none"}, "notes_on_the_results": {"notes": ["A separate calculation of its harmonic spectrum, by frozen waves, found no imaginary mode at its own wavevectors.", "The remaining notes are on the crystal's structure and ground state.", "r²SCAN puts another form of this element lower, and its energy above the hull is measured from that."]}, "run_times": {"this_property": ["r²SCAN relaxation in a fixed cell, 5 runs (2 atoms, 5,200 k-points, 1 step): 8 to 10 s each on 4 vCPUs (AMD EPYC), summing to 45 s.", "r²SCAN DFPT Γ-point phonons with their ground state, 3 runs (2 atoms, 5,200 k-points): 23 to 44 s each on 16 vCPUs, summing to 90 s.", "Together these used 27 vCPU-minutes."]}}